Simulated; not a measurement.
{"formula": "C13H11CdCl2NO5", "space_group": "P2_1", "property": "surface energy and band edges", "of": {"face": "(0 0 1)", "terminations": ["Cl, with Cl at 0.38 Å and Cd at 0.75 Å beneath it as cut", "H, with H at 0.15 Å and CN at 0.77 Å beneath it as cut"]}, "method": {"name": "r²SCAN+rVV10 on a slab, with HSE06 for the band edges that are marked so", "program": "dft", "known_error": "In our tests on ten faces, ionisation energies were on average 0.4 eV off in HSE06 and 0.8 in r²SCAN, and up to 1.1 and 1.7 too low (MgO), and seven faces' affinities 0.3 and 0.4 eV off on average, and up to 0.9 and 1.2; the surface energy is untested."}, "notes": ["The band edges are the crystal's own, and leave out the face's states in the gap, which either side may hold.", "Layers, chains or molecules can stay where the learned potential left them, with forces under the limit, so the outer atoms' moves are unsure.", "The slab's two sides differ, so its energy and stress are their means, and any pair of numbers is in the order of the terminations.", "The slab is bare and stoichiometric. A learned potential (PET-OMat) chose its cut and starting positions, from which r²SCAN+rVV10 relaxed it, with its middle held. A reconstruction may have been missed.", "The remaining notes are on the crystal's structure and ground state.", "The gap in r²SCAN+rVV10 is typically 20 to 30% too narrow, by our tests."], "structure": {"cell": {"a": 7.793, "b": 6.932, "c": 13.344, "beta": 103.75}, "sites": [["N", "2a", 0.0196, 0.0109, 0.3473], ["H", "2a", 0.0558, 0.29, 0.3005], ["H", "2a", 0.0222, 0.2329, 0.6082], ["H", "2a", 0.1354, 0.0152, 0.4036], ["H", "2a", 0.0897, 0.9139, 0.125], ["H", "2a", 0.2195, 0.4414, 0.1104], ["H", "2a", 0.2374, 0.7924, 0.8268], ["H", "2a", 0.3188, 0.2126, 0.7304], ["H", "2a", 0.3365, 0.0906, 0.8855], ["H", "2a", 0.3971, 0.3299, 0.2487], ["H", "2a", 0.3714, 0.5524, 0.2476], ["H", "2a", 0.3709, 0.5871, 0.9912], ["Cd", "2a", 0.4909, 0.6944, 0.4961], ["C", "2a", 0.0252, 0.0044, 0.9178], ["C", "2a", 0.0323, 0.6672, 0.7117], ["C", "2a", 0.0782, 0.3506, 0.6587], ["C", "2a", 0.1931, 0.6649, 0.7816], ["C", "2a", 0.196, 0.0008, -0.0031], ["C", "2a", 0.2079, 0.9512, 0.0998], ["C", "2a", 0.241, 0.3428, 0.7271], ["C", "2a", 0.3015, 0.5022, 0.7895], ["C", "2a", 0.3478, 0.0523, 0.9653], ["C", "2a", 0.3713, 0.9552, 0.17], ["C", "2a", 0.3851, 0.9392, 0.2842], ["C", "2a", 0.4756, 0.5024, 0.8628], ["C", "2a", 0.4891, 0.552, 0.9656], ["O", "2a", 0.0158, 0.0562, 0.8292], ["O", "2a", 0.1126, 0.4443, 0.0488], ["O", "2a", 0.3856, 0.4429, 0.2039], ["O", "2a", 0.3781, 0.7758, 0.3239], ["O", "2a", 0.403, 0.0984, 0.3313], ["Cl", "2a", 0.2487, 0.4369, 0.4672], ["Cl", "2a", 0.2951, 0.9455, 0.5621]], "relaxed_in": "r²SCAN+rVV10", "starting_structure": "a measured one from the Crystallography Open Database", "slab": {"atoms": 132, "thickness_A": 25.9, "surface_cell": {"a": 6.93, "b": 7.79, "gamma": 90.0}}}, "values": {"mean_surface_energy_J_per_m2": 0.31, "ionisation_energy_eV": [7.84, 6.52], "electron_affinity_eV": [4.6, 3.28], "ionisation_energy_hse06_eV": [8.34, 7.02], "electron_affinity_hse06_eV": [4.27, 2.95], "filled_surface_states_above_valence_top_eV": 0.43, "empty_surface_states_below_conduction_bottom_eV": 0.18, "mean_tensile_surface_stress_averaged_over_directions_N_per_m": 0.1, "outer_atoms_move_out_from_slab_middle_A": [{"Cl": 0.03}, {"H": -0.44}]}, "ground_state": {"method": "r²SCAN+rVV10", "program": "dft", "energy_above_hull_meV_per_atom": 168, "magnetic_order": "none"}, "notes_on_the_results": {"notes": ["The cut breaks 3.7 Cd–O (2.33 to 2.35 Å) bonds per nm², besides 1.9 H–Cl (2.24 Å) contacts, for the two new faces together.", "The remaining notes are on the crystal's structure and ground state.", "Its volume ends 7% smaller than in the measured structure from which it began. The calculation leaves out thermal and zero-point expansion."]}, "run_times": {"this_property": ["The learned potential PET-OMat, first guess at the structure, which DFT may not use (66 atoms): 51 s on 4 vCPUs (AMD EPYC).", "The learned potential PET-OMat, screening and relaxations of candidate slabs, 9 runs: from 7 s (at most 128 atoms) to 17 min (at most 200 atoms, 12 faces) on 16 vCPUs, summing to 40 min.", "r²SCAN+rVV10 single point, 16 runs: from 16 s (66 atoms, 18 k-points) to 2.1 min (264 atoms, 4 k-points, cell with vacuum) on 16 vCPUs (Intel Xeon), summing to 14 min.", "r²SCAN+rVV10 relaxation in a fixed cell, 4 runs (cell with vacuum): from 73 s (66 atoms, 9 k-points, 10 steps) to 4.7 min (198 atoms, 6 k-points, 15 steps) on 16 vCPUs (Intel Xeon), summing to 11 min.", "r²SCAN+rVV10 single point with band energies, 4 runs: from 13 s (66 atoms, 12 k-points, bands at 1 k-point) to 4.0 min (198 atoms, 6 k-points, bands at 14 k-points, cell with vacuum) on 16 vCPUs (Intel Xeon), summing to 6.6 min.", "HSE06 single point with band energies (66 atoms, 12 k-points, bands at 3 k-points): 1.8 min on 32 vCPUs (Intel Xeon).", "HSE06 single point, 2 runs (cell with vacuum): 52 s (66 atoms, 4 k-points) and 93 s (132 atoms, 2 k-points) on 16 vCPUs (Intel Xeon).", "Together these used 21 vCPU-hours.", "These runs were for 6 cuts of its faces together."]}}